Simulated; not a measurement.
{"formula": "La2MgRh4Bi3", "space_group": "P-4m2", "property": "Bader charges", "method": {"name": "r²SCAN, with Bader's analysis of the density", "program": "our DFT code", "known_error": "In our tests on over 100 crystals, our DFT code's and VASP's mean charges of an element differed by 0.01 e in the median, and by about 0.3 e at most, in perchlorates, where our DFT code's match a calculation with all the electrons."}, "notes": ["Sites are numbered by element in the order of the structure's list, and are given only where an element's atoms differ by 0.05 e or more.", "A Bader charge is not an oxidation state: in a salt it's usually smaller, and in an alloy it also counts how the atoms share the space.", "Our own script averages the atoms' charges, and gives any maximum of the density on a bond between two like atoms of a non-metal or metalloid to those atoms.", "Electrons between the atoms, as in an electride, count as an atom's unless the density has a maximum there.", "The values leave out spin–orbit coupling."], "structure": {"cell": {"a": 4.428, "c": 11.494}, "sites": [["La", "2g", 0, 0.5, 0.2443], ["Mg", "1a", 0, 0, 0], ["Rh", "1c", 0.5, 0.5, 0.5], ["Rh", "1d", 0, 0, 0.5], ["Rh", "2g", 0, 0.5, 0.8625], ["Bi", "1b", 0.5, 0.5, 0], ["Bi", "2g", 0, 0.5, 0.6332]], "relaxed_in": "r²SCAN", "starting_structure": "a calculated one from the Alexandria database"}, "values": {"mean_charges_e": {"La": 1.55, "Mg": 1.51, "Rh": -1.02, "Bi": -0.18}, "charges_of_unlike_sites_e": {"Rh1": -0.56, "Rh2": -0.57, "Rh3": -1.47, "Bi1": -0.46, "Bi2": -0.04}, "mean_basin_volumes_Å3": {"La": 23.3, "Mg": 6.6, "Rh": 23.9, "Bi": 25.5}}, "ground_state": {"method": "r²SCAN", "program": "our DFT code", "energy_above_hull_meV_per_atom": 74, "magnetic_order": "none"}, "run_times": {"this_property": ["Our DFT code, r²SCAN single point with Bader charges (10 atoms, 384 k-points): 50 s on 4 vCPUs (Intel Xeon)."]}}